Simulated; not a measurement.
{"formula": "Cr3CAs", "space_group": "Cmcm", "property": "surface energy and work function", "of": {"face": "(1 0 0)", "termination": "Cr3CAs, with Cr3CAs at 1.61 Å beneath it as cut"}, "method": {"name": "r²SCAN on a slab", "program": "dft", "known_error": "In our r²SCAN tests on four faces of Fe and Ni, work functions were 0.25 to 1.0 eV too low, and Fe's mean surface energy matched measurement; other magnets' are untested."}, "notes": ["The slab was started in the crystal's magnetic order, and no other was tried at the face.", "The surface stress is rough: in our test on one face of a metal, it went from 0.8 to 1.9 N/m with the mesh and the thickness.", "The moments are sizes, for each element's outermost atoms, however deep those lie. Each is within a sphere whose radius is about 0.4 of its atom's shortest bond, so a change in that bond at the face changes the value by that alone.", "The slab is bare and stoichiometric. A learned potential (PET-OMat) chose its cut and starting positions, from which r²SCAN relaxed it. A reconstruction may have been missed, and no other thickness was tried.", "The remaining notes are on the crystal's structure and ground state.", "r²SCAN puts the magnetic metals Cr, Fe and Co too low in energy beside many of their compounds, so one that has been made can seem unstable, most of all where that element is among its competing phases.", "r²SCAN can give a metal moments that are too large, or that the real one lacks, and can choose the wrong order.", "r²SCAN's large moments on Cr made several metals' volumes over 5% too large in our tests."], "caution": "The crystal's structure or ground state is in some doubt; see the notes after the results.", "values": {"surface_energy_J_per_m2": 1.8, "work_function_eV": 4.32, "tensile_surface_stress_averaged_over_directions_N_per_m": 0.3, "outer_atoms_move_out_from_slab_middle_A": {"Cr": -0.14, "C": -0.19, "As": 0.18}, "moment_within_spheres_of_topmost_atoms_μB": {"Cr": {"least": 2.32, "greatest": 2.98}}, "their_moment_within_spheres_in_the_crystal_μB": {"Cr": {"least": 2.11, "greatest": 2.53}}}, "structure": {"cell": {"a": 3.228, "b": 10.407, "c": 7.49}, "sites": [["Cr", "4c", 0, 0.0579, 0.25], ["Cr", "8f", 0, 0.3804, 0.0621], ["C", "4a", 0, 0, 0], ["As", "4c", 0, 0.7413, 0.25]], "relaxed_in": "r²SCAN", "starting_structure": "a calculated one from the Materials Project", "slab": {"atoms": 70, "thickness_A": 11.3, "surface_cell": {"a": 7.49, "b": 10.41, "gamma": 90.0}}}, "ground_state": {"method": "r²SCAN", "program": "dft", "energy_above_hull_meV_per_atom": 57, "magnetic_order": "ferrimagnetic"}, "notes_on_the_results": {"notes": ["The cut breaks 20.5 Cr–Cr (2.81 to 2.93 Å), 15.4 Cr–As (2.50 to 2.60 Å) and 10.3 Cr–C (2.07 to 2.11 Å) bonds per nm², for the two new faces together.", "The remaining notes are on the crystal's structure and ground state.", "In its magnetic order, a distortion shifts atoms by up to 0.03 Å, which is averaged out in the structure that is given."]}, "run_times": {"this_property": ["The learned potential PET-OMat, first guess at the structure, which DFT may not use (10 atoms): 10 s on 4 vCPUs (AMD EPYC).", "The learned potential PET-OMat, screening and relaxations of candidate slabs, 3 runs (at most 96 atoms): from 43 s (1 face) to 4.7 min (14 faces) on 16 vCPUs (AMD EPYC), summing to 6.2 min.", "r²SCAN relaxation in a fixed cell, 3 runs (spin-polarised, cell with vacuum): from 2.3 min (20 atoms, 84 k-points, 6 steps) to 6.8 min (70 atoms, 20 k-points, 7 steps) on 16 vCPUs (AMD EPYC), summing to 13 min.", "r²SCAN single point, 5 runs (spin-polarised): from 58 s (10 atoms, 1,530 k-points) to 3.8 min (50 atoms, 64 k-points, cell with vacuum) on 16 vCPUs (AMD EPYC), summing to 11 min.", "r²SCAN single point (70 atoms, 48 k-points, spin-polarised, cell with vacuum): 4.6 min on 32 vCPUs (AMD EPYC).", "Together these used 11 vCPU-hours.", "These runs were for 3 cuts of its faces together."]}}